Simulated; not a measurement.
{"formula": "Ra2Cu2AmNbO8", "space_group": "P4/mmm", "property": "Bader charges", "method": {"name": "r²SCAN+U (U = 3 eV on Cu), with Bader's analysis of the density", "program": "our DFT code", "known_error": "In our tests on over 100 crystals, our DFT code's and VASP's mean charges of an element differed by 0.01 e in the median, and by about 0.3 e at most, in perchlorates, where our DFT code's match a calculation with all the electrons."}, "notes": ["Sites are numbered by element in the order of the structure's list, and are given only where an element's atoms differ by 0.05 e or more.", "A Bader charge is not an oxidation state: in a salt it's usually smaller, and in an alloy it also counts how the atoms share the space.", "Our own script averages the atoms' charges, and gives any maximum of the density on a bond between two like atoms of a non-metal or metalloid to those atoms.", "Electrons between the atoms, as in an electride, count as an atom's unless the density has a maximum there.", "The values leave out spin–orbit coupling.", "The remaining notes are on the crystal's structure and ground state.", "Nearly all the compounds of Am and Ra from which the hull is built are copies of like elements' compounds, so a missing competing phase is likelier than usual.", "A partly filled 5f shell has several states in r²SCAN, and a calculation can end in one that is up to 0.1 eV per atom above the lowest, with another gap and another ranking of the magnetic orders. In our tests against measurement, r²SCAN bound trivalent americium too weakly, by about 0.8 eV for each Am atom, and tetravalent by 0.4. So it can make americium divalent where it really isn't.", "The ground state's moments on americium are the spins alone, without the orbital moments that spin–orbit coupling brings. In trivalent americium, the usual kind, the orbital moment cancels the spin, so americium may really have no moment.", "r²SCAN puts the filled 5f levels of americium too high and the empty ones too low, which can close a gap.", "r²SCAN+U can choose the wrong magnetic order, or give one to a crystal that really has none."], "caution": "The crystal's structure or ground state is in some doubt; see the notes after the results.", "values": {"mean_charges_e": {"Ra": 1.63, "Cu": 1.04, "Am": 2.13, "Nb": 2.85, "O": -1.29}, "charges_of_unlike_sites_e": {"O1": -1.3, "O2": -1.34, "O3": -1.26}, "mean_basin_volumes_Å3": {"Ra": 24.5, "Cu": 10.4, "Am": 16.1, "Nb": 8.7, "O": 12.4}}, "structure": {"cell": {"a": 3.984, "c": 12.239}, "sites": [["Ra", "2g", 0, 0, 0.3042], ["Cu", "2h", 0.5, 0.5, 0.1323], ["Am", "1a", 0, 0, 0], ["Nb", "1d", 0.5, 0.5, 0.5], ["O", "2e", 0, 0.5, 0.5], ["O", "2h", 0.5, 0.5, 0.3396], ["O", "4i", 0, 0.5, 0.1189]], "relaxed_in": "r²SCAN+U (U = 3 eV on Cu)", "starting_structure": "a guess, made by putting other elements into another crystal's structure, with its cell estimated from like compounds, by learned potentials and a fit to DFT's volumes"}, "ground_state": {"method": "r²SCAN+U", "program": "our DFT code", "energy_above_hull_meV_per_atom": 23, "magnetic_order": "antiferromagnetic"}, "notes_on_the_results": {"notes": ["The remaining notes are on the crystal's structure and ground state.", "The crystal comes out as a metal with its U, which suits insulators: a U favours moments, and an order of charges or orbitals that would open a gap can be missed.", "Spin–orbit coupling takes the ground state's density of states at the Fermi level from 0.11 to 0.20 per eV per atom."]}, "run_times": {"this_property": ["Our DFT code, r²SCAN+U single point with Bader charges (28 atoms, 252 k-points, spin-polarised): 95 s on 16 vCPUs (Intel Xeon)."]}}